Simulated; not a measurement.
{"material": "amorphous SiO₂/largely crystalline HfO₂ with an oxide layer of 50% Ba and 50% Nd", "family": "dipole layers between amorphous silica and largely crystalline hafnia", "design": {"dopant": "Ba", "codopant": "Nd", "share": 50}, "added_cations_1e14_per_cm2": {"Ba": 3.63, "Nd": 3.63}, "method": "Learned potentials made this structure. NEP89 quenched the two films, and PET-MAD relaxed them, and then, with every mass set to 25 u, melted the middle of the stack at 5000 K, held it at 3200 K for 4.5 ps, cooled it to 1400 K in 9 ps and then to 100 K, and relaxed it. r²SCAN in our DFT code at 500 eV (PAW, Γ point, dipole correction) then relaxed it for up to 12 steps, towards 0.12 eV/Å. Atoms tagged 0 stayed where the potentials put them, and those tagged 2 moved as one body. The undoped stacks' and crystalline oxides' values were calculated beforehand in our DFT code, with the same PAW files. A threshold shift is the vacuum step of a blank, which is the same stack with a layer of HfO₂, less this stack's. The learned potential is poor for open 4f shells, so it melted La in place of Nd, and only the DFT relaxation tells the two apart. There Nd is trivalent, with its 4f electrons held in the core, so their levels are left out of the gap.", "check_against_measurements": "This method missed its check: for six elements, differences between mean shifts were 0.32 V off, where 0.25 was allowed and predicting no change gives 0.44. That supports a large change's direction, and not its size. The other quantities are unchecked. No measured shift was compared for Ba. No measured shift was compared for Nd.", "limits": "There is no silicon channel, gate metal or fixed charge, and the layer was put at the interface by hand. The potentials have no explicit long-range electrostatics. PET-MAD's energies favour large dipoles more than r²SCAN's do, so it probably exaggerates differences between layers. The slab's free faces can set its gap. The melt's height is fixed by an assumed volume for each oxide, which the added thickness mostly repeats.", "note": "This is one small glass. Its step scatters from glass to glass by 0.6 to 1.2 V, depending on the layer, so only the mean of many is a prediction. A state's shares are as our DFT code divides it among the atoms, and another division would give other shares.", "caution": "Some of these results are doubtful; see the notes after them.", "zero_of_the_shifts": "The blank only adds HfO₂ to HfO₂, which should shift nothing, yet its vacuum step lies 0.26 ± 0.05 V from that of the stack with no layer, for an unknown cause. So the zero of these shifts is unsure by about that much, and those from the blank were mostly more negative than the measured ones.", "threshold_shift_of_all_cells_V": {"mean": -1.04, "standard_error": 0.076, "cells": 128, "mean_from_the_stack_with_no_layer": -0.775}, "r2SCAN": {"vacuum_step_hafnia_less_silica_eV": 0.029, "slab_gap_eV": 3.834, "highest_filled_state_shares": {"Si": 0.0, "O": 0.95, "Hf": 0.05, "Nd": 0.0, "Ba": 0.0}, "lowest_empty_state_shares": {"Si": 0.16, "O": 0.64, "Hf": 0.02, "Nd": 0.15, "Ba": 0.04}, "threshold_shift_V": -1.425, "largest_force_left_eV_per_angstrom": 0.064, "dopants": {"Ba": {"effective_coordination_number": 5.29, "oxygen_bond_angstrom": 2.701, "share_of_its_oxygens_on_Si": 0.76, "share_of_its_oxygens_on_Hf": 0.33}, "Nd": {"effective_coordination_number": 5.41, "oxygen_bond_angstrom": 2.381, "share_of_its_oxygens_on_Si": 0.71, "share_of_its_oxygens_on_Hf": 0.54}}, "Si_O_Si_bridges": 39, "oxygens_on_one_Si": 19, "O_O_bonds": 0}, "structure_from_the_learned_potentials": {"cell_angstrom": [10.5, 10.5, 29.0], "elements": "Si O O Si O O O O O O O O O O Si O O O O Si O Si O Si O O O Si O O Si O Si Si O O O O O Si O O Si Si Si Si Si O O O O O O Si Si O O O Si Si Si Si O O O O O O Si Si O O O O Hf O O Hf Hf O O Hf O O O O O Hf Hf O O Hf Hf O O Hf O O O O O Hf O O O Hf Hf Hf O O Hf O O O Hf O O O O O O O O Hf O Hf Hf Hf Hf O O O O O O O O Hf Hf Hf Hf O O O O O Nd Ba O O O Ba O Ba O Nd O Ba Nd O Nd O", "tags": "100111110011010010000000101011011001100100010100000110010011110011111001221221222221111112221121211121212221121212221122112211212111221212221111111111111111111111", "positions_angstrom": [[4.681, 5.345, 9.472], [6.033, 1.217, 6.053], [3.886, 8.082, 8.368], [5.333, 4.992, 14.528], [4.35, 2.229, 12.066], [1.44, 8.014, 9.498], [10.356, 0.67, 9.315], [4.727, 3.858, 10.129], [4.447, 2.524, 7.779], [1.002, 2.716, 5.016], [5.476, 7.789, 12.369], [8.175, 2.598, 11.558], [8.086, 0.843, 7.738], [1.539, 7.374, 16.006], [3.244, 1.565, 8.309], [6.092, 9.52, 7.585], [2.184, 3.86, 11.111], [9.304, 9.105, 7.787], [6.905, 5.936, 5.781], [1.547, 9.244, 5.62], [5.449, 5.414, 8.031], [9.769, 4.477, 8.248], [0.288, 3.91, 7.148], [2.596, 6.413, 5.742], [1.582, 6.358, 11.462], [10.462, 9.365, 5.34], [8.13, 9.966, 10.001], [6.982, 0.121, 6.755], [5.739, 5.36, 12.972], [3.067, 5.629, 9.437], [2.14, 1.703, 5.63], [7.286, 5.104, 10.869], [6.346, 6.244, 11.777], [4.805, 9.402, 8.556], [7.857, 9.764, 5.686], [8.925, 3.71, 9.375], [7.786, 0.056, 12.734], [8.753, 5.523, 7.558], [1.642, 5.239, 5.144], [3.575, 2.974, 10.91], [5.622, 3.816, 5.88], [9.032, 7.354, 5.724], [8.516, 5.862, 5.994], [1.63, 7.971, 11.128], [4.952, 2.414, 6.228], [0.365, 6.526, 16.76], [9.152, 8.893, 6.152], [4.192, 6.049, 5.723], [2.104, 0.169, 5.078], [2.278, 7.878, 5.038], [9.487, 4.816, 5.133], [2.974, 1.852, 9.851], [9.788, 7.556, 17.474], [5.515, 5.344, 6.396], [2.284, 7.912, 8.12], [5.178, 9.461, 10.151], [2.138, 6.531, 7.298], [2.01, 1.713, 7.267], [9.056, 10.489, 8.77], [4.616, 8.977, 11.67], [1.736, 5.201, 10.294], [8.534, 4.066, 11.001], [3.814, 0.082, 8.146], [1.738, 9.137, 7.223], [0.419, 5.239, 9.291], [0.322, 8.53, 11.849], [5.372, 6.458, 10.413], [8.888, 1.186, 16.672], [0.025, 1.258, 16.854], [0.465, 4.179, 5.558], [3.65, 2.209, 5.281], [0.631, 2.492, 16.004], [7.27, 10.039, 23.918], [2.023, 3.028, 23.935], [7.028, 8.201, 19.725], [2.023, 10.032, 23.923], [4.466, 6.525, 23.984], [2.756, 8.149, 20.0], [5.895, 3.028, 22.444], [9.71, 3.032, 23.981], [7.27, 3.035, 23.911], [0.65, 10.033, 22.451], [9.712, 6.535, 23.975], [8.566, 3.194, 19.457], [1.463, 8.308, 18.494], [8.625, 9.489, 19.271], [3.724, 9.284, 15.593], [2.162, 9.236, 16.796], [7.483, 4.952, 19.867], [2.022, 6.535, 23.934], [4.466, 3.022, 23.979], [0.652, 3.034, 22.46], [1.917, 4.986, 19.744], [1.209, 3.104, 20.303], [10.035, 4.782, 22.166], [4.537, 0.122, 18.896], [2.059, 8.28, 21.972], [4.076, 8.619, 18.145], [6.478, 4.603, 18.208], [3.846, 4.342, 14.55], [7.307, 8.282, 21.966], [5.167, 8.124, 16.36], [10.033, 8.284, 22.16], [0.781, 6.673, 20.374], [2.062, 4.785, 21.978], [8.565, 8.283, 23.548], [3.314, 1.275, 23.557], [10.158, 8.181, 19.478], [3.274, 4.347, 18.416], [7.308, 4.79, 21.962], [1.811, 1.162, 19.758], [4.466, 10.025, 23.982], [6.408, 9.292, 15.243], [9.712, 10.033, 23.974], [8.562, 1.283, 23.546], [7.306, 1.283, 21.96], [0.725, 9.882, 20.368], [6.117, 6.493, 20.35], [10.034, 1.286, 22.162], [4.779, 1.276, 22.16], [3.428, 10.015, 20.392], [2.672, 0.332, 17.961], [4.784, 4.779, 22.169], [3.314, 8.275, 23.557], [3.792, 1.915, 19.546], [4.93, 3.241, 18.452], [8.562, 4.782, 23.549], [7.101, 8.872, 13.392], [5.896, 10.028, 22.449], [6.115, 10.01, 20.247], [0.31, 1.379, 18.435], [0.926, 5.426, 17.856], [2.058, 1.287, 21.972], [4.782, 8.276, 22.166], [3.024, 8.691, 11.546], [7.272, 6.534, 23.928], [6.673, 8.282, 17.738], [0.653, 6.533, 22.457], [5.901, 6.529, 22.454], [3.318, 4.776, 23.562], [7.525, 1.584, 19.825], [5.303, 6.398, 15.428], [3.363, 6.336, 20.087], [8.777, 8.325, 14.374], [8.581, 6.751, 19.726], [7.731, 7.168, 12.194], [9.973, 6.62, 13.392], [8.437, 3.787, 16.517], [10.146, 5.67, 15.552], [6.436, 3.919, 15.011], [0.5, 10.272, 16.256], [10.194, 0.74, 11.78], [9.668, 4.859, 11.836], [8.869, 7.39, 9.841], [4.25, 2.573, 16.75], [2.392, 3.968, 16.264], [6.218, 1.37, 18.335], [5.074, 1.614, 14.612], [8.516, 9.379, 16.538], [5.164, 10.174, 12.592], [6.509, 1.093, 11.121], [6.181, 3.051, 20.348]]}, "structure_after_r2SCAN": {"cell_angstrom": [10.5, 10.5, 29.0], "elements": "Si O O Si O O O O O O O O O O Si O O O O Si O Si O Si O O O Si O O Si O Si Si O O O O O Si O O Si Si Si Si Si O O O O O O Si Si O O O Si Si Si Si O O O O O O Si Si O O O O Hf O O Hf Hf O O Hf O O O O O Hf Hf O O Hf Hf O O Hf O O O O O Hf O O O Hf Hf Hf O O Hf O O O Hf O O O O O O O O Hf O Hf Hf Hf Hf O O O O O O O O Hf Hf Hf Hf O O O O O Nd Ba O O O Ba O Ba O Nd O Ba Nd O Nd O", "tags": "100111110011010010000000101011011001100100010100000110010011110011111001221221222221111112221121211121212221121212221122112211212111221212221111111111111111111111", "positions_angstrom": [[4.651, 5.321, 9.453], [6.033, 1.217, 6.053], [3.886, 8.082, 8.368], [5.062, 4.783, 14.332], [4.369, 2.15, 12.004], [1.411, 7.989, 9.478], [10.326, 0.628, 9.384], [4.708, 3.84, 10.103], [4.447, 2.524, 7.779], [1.002, 2.716, 5.016], [5.38, 7.692, 12.352], [8.122, 2.554, 11.506], [8.086, 0.843, 7.738], [1.092, 7.111, 15.613], [3.244, 1.565, 8.309], [6.092, 9.52, 7.585], [2.194, 3.844, 11.12], [9.304, 9.105, 7.787], [6.905, 5.936, 5.781], [1.547, 9.244, 5.62], [5.449, 5.414, 8.031], [9.769, 4.477, 8.248], [0.288, 3.91, 7.148], [2.596, 6.413, 5.742], [1.55, 6.334, 11.451], [10.462, 9.365, 5.34], [8.044, 9.967, 9.975], [6.982, 0.121, 6.755], [5.592, 5.202, 12.822], [3.039, 5.603, 9.418], [2.14, 1.703, 5.63], [7.234, 5.05, 10.794], [6.279, 6.152, 11.724], [4.805, 9.402, 8.556], [7.857, 9.764, 5.686], [8.915, 3.68, 9.337], [7.735, -0.024, 12.719], [8.753, 5.523, 7.558], [1.642, 5.239, 5.144], [3.578, 2.952, 10.899], [5.622, 3.816, 5.88], [9.032, 7.354, 5.724], [8.516, 5.862, 5.994], [1.572, 7.942, 11.111], [4.952, 2.414, 6.228], [-0.006, 6.249, 16.477], [9.152, 8.893, 6.152], [4.192, 6.049, 5.723], [2.104, 0.169, 5.078], [2.278, 7.878, 5.038], [9.487, 4.816, 5.133], [2.948, 1.854, 9.835], [9.444, 7.278, 17.216], [5.515, 5.344, 6.396], [2.284, 7.912, 8.12], [5.171, 9.434, 10.144], [2.138, 6.531, 7.298], [2.01, 1.713, 7.267], [9.03, 10.486, 8.792], [4.566, 8.899, 11.635], [1.722, 5.17, 10.296], [8.486, 4.021, 10.954], [3.814, 0.082, 8.146], [1.738, 9.137, 7.223], [0.412, 5.22, 9.289], [0.25, 8.485, 11.82], [5.345, 6.454, 10.357], [8.661, 0.953, 16.272], [-0.2, 1.014, 16.418], [0.465, 4.179, 5.558], [3.65, 2.209, 5.281], [0.447, 2.148, 15.455], [6.896, 9.767, 23.632], [1.648, 2.756, 23.649], [6.718, 7.934, 19.483], [1.649, 9.76, 23.637], [4.092, 6.253, 23.698], [2.435, 7.878, 19.733], [5.521, 2.756, 22.158], [9.336, 2.76, 23.695], [6.896, 2.763, 23.625], [0.276, 9.761, 22.165], [9.338, 6.263, 23.689], [8.183, 2.903, 19.203], [1.16, 7.956, 18.193], [8.325, 9.215, 18.982], [3.443, 8.974, 15.324], [1.863, 8.91, 16.516], [7.115, 4.684, 19.588], [1.648, 6.263, 23.648], [4.092, 2.751, 23.693], [0.278, 2.762, 22.174], [1.559, 4.71, 19.47], [0.847, 2.835, 20.025], [9.661, 4.51, 21.88], [4.199, -0.173, 18.637], [1.684, 8.008, 21.686], [3.779, 8.322, 17.883], [6.121, 4.318, 17.93], [3.521, 4.282, 14.341], [6.933, 8.01, 21.68], [4.927, 7.891, 16.125], [9.659, 8.012, 21.874], [0.412, 6.371, 20.086], [1.688, 4.513, 21.692], [8.191, 8.011, 23.262], [2.94, 1.003, 23.271], [9.842, 7.885, 19.194], [2.921, 4.109, 18.138], [6.934, 4.518, 21.676], [1.465, 0.908, 19.441], [4.091, 9.753, 23.696], [6.194, 9.152, 15.12], [9.337, 9.761, 23.688], [8.187, 1.011, 23.259], [6.931, 1.011, 21.674], [0.4, 9.614, 20.04], [5.767, 6.235, 20.054], [9.66, 1.014, 21.875], [4.405, 1.004, 21.874], [3.124, 9.734, 20.146], [2.343, -0.025, 17.702], [4.41, 4.507, 21.883], [2.94, 8.003, 23.271], [3.428, 1.631, 19.243], [4.549, 2.983, 18.159], [8.188, 4.51, 23.263], [7.012, 8.776, 13.326], [5.522, 9.757, 22.163], [5.808, 9.773, 19.968], [0.13, 1.293, 17.976], [0.599, 5.14, 17.525], [1.684, 1.016, 21.686], [4.408, 8.004, 21.88], [2.97, 8.667, 11.503], [6.898, 6.262, 23.642], [6.39, 8.047, 17.515], [0.279, 6.261, 22.171], [5.527, 6.257, 22.168], [2.943, 4.504, 23.276], [7.102, 1.323, 19.569], [5.153, 6.172, 15.244], [2.998, 6.058, 19.867], [8.625, 8.201, 14.332], [8.24, 6.468, 19.459], [7.649, 7.081, 12.148], [9.901, 6.568, 13.344], [8.117, 3.52, 16.265], [9.746, 5.384, 15.297], [6.076, 3.627, 14.824], [0.226, 9.966, 15.974], [10.119, 0.719, 11.908], [9.609, 4.83, 11.786], [8.832, 7.388, 9.848], [3.798, 2.313, 16.486], [2.061, 3.711, 15.982], [5.85, 1.1, 18.017], [4.88, 1.319, 14.543], [8.228, 9.178, 16.432], [5.124, 10.089, 12.545], [6.483, 1.012, 11.171], [5.775, 2.789, 20.057]]}, "notes_on_the_results": {"known_limit": "Where our DFT code holds a lanthanide's 4f shell in the core, it uses pslibrary's PAW files with an added f projector. That projector was set by agreement with VASP, so a repeat in VASP isn't wholly independent. "}, "run_times": ["melt and quench of 2 cells with the learned potential PET-MAD, 64 runs (162 atoms): 2,136 to 4,537 s each on 4 vCPUs (AMD EPYC, Intel Xeon).", "r²SCAN relaxation in our DFT code, 128 runs (162 atoms): 134 to 1,223 s each on 16 vCPUs (AMD EPYC, Intel Xeon).", "HSE06 single point in our DFT code, 4 runs (162 atoms): 414 to 756 s each on 16 vCPUs (AMD EPYC, Intel Xeon)."]}